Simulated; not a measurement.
{"formula": "Yb", "space_group": "Fm-3m", "property": "relaxed structure and ground state", "method": {"name": "PBE0", "program": "dft", "in_general": "The crystal is relaxed with density functional theory in a plane-wave PAW code, using PBE0, a hybrid functional with a quarter of exact exchange, with spin. DFT starts from a learned potential's guess (PET-MAD or PET-OMat) where that lies near the starting structure, and from the starting structure too where the guess goes far. A few collinear magnetic orders are tried wherever a moment survives, and the relaxation keeps the starting symmetry unless such an order lowers it. All this is at 0 K, for perfectly ordered crystals, without zero-point energy, spin–orbit coupling, a Hubbard U or long-range dispersion forces. Here r²SCAN relaxes each crystal first and searches its magnetic orders. PBE0 then relaxes it again on a coarser k-mesh, and its energy is corrected to the usual mesh by the change that r²SCAN shows between the two. In HSE06, where we tested it, that leaves an error of about 2 meV per atom in an insulator, and up to 20 in a metal. Where both functionals give a crystal no moments and a gap of over 0.15 eV, and r²SCAN shows that the coarser mesh displaces its structure, that is corrected in the same way."}, "notes": ["Yb's 4f electrons are in the valence. Functionals often place such levels poorly, and we haven't tested PBE0 on them."], "values": {"volume_Å3_per_atom": 41.81, "density_g_per_cm3": 6.87, "formation_energy_eV_per_atom": 0.0, "band_gap_eV": 0.0, "magnetic_order": "none"}, "structure": {"cell": {"a": 5.51}, "sites": [["Yb", "4a", 0, 0, 0]], "relaxed_in": "PBE0", "starting_structure": "a measured one from the Crystallography Open Database", "before_relaxation": {"space_group": "Fm-3m", "cell": {"a": 5.486}, "sites": [["Yb", "4a", 0, 0, 0]]}}, "measured": ["Measured at an unlisted temperature: a = 5.486 Å (Spedding et al., Acta Crystallographica, 1956; COD 9010997). The relaxed volume is 1.3% larger."], "notes_on_the_results": {"notes": ["Relaxed Yb: space group Fm-3m, 1 atom in the primitive cell, 41.81 Å³ per atom, 6.87 g/cm³", "Neighbours: Yb has 12 Yb at 3.90 Å [cuboctahedron].", "Formation energy: 0.000 eV per atom, from fcc Yb (space group Fm-3m).", "Magnetism: no moments. No lower state with moments came from a search in r²SCAN.", "r²SCAN had relaxed the crystal to 35.13 Å³ per atom.", "Band gap (PBE0): none, or under 0.05 eV. The band edges aren't followed once the gap has closed, so how far the bands overlap or have crossed is unknown."]}, "run_times": {"this_calculation": ["r²SCAN single point, 5 runs (1 atom): from 3 s (11×11×11 k-mesh) to 21 s (12×12×12 k-mesh, spin-polarised, light settings) on 4 vCPUs (Intel Xeon), summing to 41 s.", "r²SCAN relaxation, 3 runs (1 atom): from 7 s (14×14×14 k-mesh, 2 steps) to 79 s (2,000 k-points, spin-polarised, 9 steps) on 4 vCPUs (Intel Xeon), summing to 97 s.", "PBE0 relaxation (1 atom, 11×11×11 k-mesh, 7 steps): 1.9 min on 16 vCPUs (AMD EPYC).", "r²SCAN single point with band energies (1 atom, 1,024 k-points, bands at 177 k-points): 4 s on 4 vCPUs (Intel Xeon).", "PBE0 single point (1 atom, 7×7×7 k-mesh): 11 s on 16 vCPUs (Intel Xeon).", "PBE0 single point with band energies, 5 runs (1 atom, 7×7×7 k-mesh): from 22 s (bands at 15 k-points) to 2.0 min (bands at 14 k-points) on 16 vCPUs, summing to 3.6 min.", "Together these used 1.7 vCPU-hours."]}}